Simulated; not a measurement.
{"formula": "C14H12CuN8S2", "space_group": "C2/c", "property": "orbital make-up of the electronic states", "method": {"name": "r²SCAN+rVV10, with Löwdin's projections of the states", "program": "our DFT code", "known_error": "In our tests on 61 crystals, our DFT code and VASP agreed within 0.05 eV on a centre and 1 point on a share nine times in ten, but another choice of orbitals often changes a share by 10 to 60% of itself, and typically moves a centre by 0.1 eV, or by 0.3 for an early metal's d and 0.7 for a metal's p."}, "notes": ["Our DFT code projects the states on free atoms' orbitals, made orthogonal by Löwdin's method, and our own script averages over energy, so counts and shares are approximate.", "A shell's centre is the mean energy of the middle 80% of its filled states, over all its element's atoms, and its marks are the means around their 10% and 90% points. Its count includes its share of the bonds, so a formally empty shell has one too.", "Energies are from the valence-band top, and states are counted down to −12 eV. A shell may have gaps between its marks, so its centre is a mean and needn't be a level. Weight in a distant band can pull a mark far out, and the centre too.", "The shares of the highest filled and the lowest empty state are means over any states that are degenerate with them. Those within 0.3 eV can differ, since a flatter band nearby can outweigh that state.", "The rest of the states lies in shells that aren't named, such as most elements' outer s, or in no orbital, as between the atoms. Most metals' empty p shells aren't projected on, so their neighbours' counts and shares take in part of that weight.", "The remaining notes are on the crystal's structure and ground state.", "Without a U, the gap in r²SCAN+rVV10 of a compound with moments on an open d shell can be several times too narrow.", "r²SCAN+rVV10 can choose the wrong magnetic order, or give one to a crystal that really has none."], "caution": "Some of these results are doubtful; see the notes after them.", "structure": {"cell": {"a": 22.7, "b": 9.165, "c": 7.733, "beta": 102.2}, "sites": [["Cu", "4c", 0.25, 0.25, 0], ["C", "8f", 0.0233, 0.1373, 0.4757], ["C", "8f", 0.031, 0.1249, 0.9689], ["C", "8f", 0.0501, 0.285, 0.4581], ["C", "8f", 0.0541, 0.0117, 0.4442], ["C", "8f", 0.1423, 0.436, 0.8372], ["C", "8f", 0.1441, 0.2408, 0.691], ["C", "8f", 0.2142, 0.0603, 0.3616], ["N", "8f", 0.094, 0.4452, 0.7083], ["N", "8f", 0.0961, 0.3197, 0.6165], ["N", "8f", 0.1743, 0.3116, 0.8322], ["N", "8f", 0.2362, 0.0488, 0.9243], ["H", "8f", 0.0166, 0.3716, 0.4459], ["H", "8f", 0.0551, 0.2227, 0.9452], ["H", "8f", 0.0716, 0.2889, 0.3443], ["H", "8f", 0.0959, 0.0211, 0.3977], ["H", "8f", 0.1559, 0.4807, 0.4356], ["H", "8f", 0.1562, 0.137, 0.6434], ["S", "8f", 0.1841, 0.2104, 0.275]], "relaxed_in": "r²SCAN+rVV10", "starting_structure": "a measured one from the Crystallography Open Database"}, "values": {"filled_shells": {"Cu 3d": {"electrons_per_atom": 9.2, "centre_eV": -2.75, "lower_mark_eV": -5.3, "upper_mark_eV": -1.2}, "C 2p": {"electrons_per_atom": 2.6, "centre_eV": -5.47, "lower_mark_eV": -10.0, "upper_mark_eV": -1.8}, "N 2p": {"electrons_per_atom": 3.5, "centre_eV": -5.08, "lower_mark_eV": -10.3, "upper_mark_eV": -1.5}, "H 1s": {"electrons_per_atom": 0.7, "centre_eV": -6.72, "lower_mark_eV": -10.6, "upper_mark_eV": -3.8}, "S 3p": {"electrons_per_atom": 4.3, "centre_eV": -1.99, "lower_mark_eV": -5.8, "upper_mark_eV": -0.2}}, "shares_within_0.3_eV_of_the_valence_band_top_percent": {"S 3p": 56, "N 2p": 23, "Cu 3d": 17, "C 2p": 1, "the rest": 3}, "shares_within_0.3_eV_of_the_conduction_band_bottom_percent": {"Cu 3d": 61, "N 2p": 20, "S 3p": 2, "C 2p": 2, "the rest": 15}, "shares_of_the_highest_filled_state_percent": {"S 3p": 53, "N 2p": 22, "Cu 3d": 22, "C 2p": 2, "the rest": 2}, "shares_of_the_lowest_empty_state_percent": {"Cu 3d": 61, "N 2p": 20, "S 3p": 2, "C 2p": 2, "the rest": 15}}, "ground_state": {"method": "r²SCAN+rVV10", "program": "our DFT code", "energy_above_hull_meV_per_atom": 243, "magnetic_order": "antiferromagnetic", "kind_of_order_is_decided_in_this_method": false}, "notes_on_the_results": {"notes": ["What a shell has below the lowest energy that is counted, as in the 2s bands of N, O and F, is left out, so its count can be short. That limit may run through a band here, so the marks and centres of C 2p, N 2p and H 1s may depend on it.", "The remaining notes are on the crystal's structure and ground state.", "The magnetic order is undecided, since the lowest states are too close to rank with confidence."]}, "run_times": {"this_property": ["Our DFT code, r²SCAN+rVV10 single point with density of states (74 atoms, 36 k-points, 392-point k-mesh for the density of states, spin-polarised): 10 min on 16 vCPUs (AMD EPYC)."]}}